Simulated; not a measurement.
{"formula": "Mn4O(PO4)2", "space_group": "P2_1/c", "property": "altermagnetism and spin splitting", "method": {"name": "r²SCAN+U (U = 1.7 eV on Mn)", "program": "dft", "known_error": "Its classing of a given order agreed with a second analysis for all 137 antiferromagnets in our tests, so it is as sure as the calculated order and structure."}, "notes": ["The remaining notes are on the crystal's structure and ground state.", "In our tests on oxides of divalent Mn or Ni, the gap in r²SCAN with a U was mostly too narrow, by up to 1.8 eV.", "r²SCAN+U can choose the wrong magnetic order, or give one to a crystal that really has none."], "structure": {"cell": {"a": 6.669, "b": 11.528, "c": 9.533, "beta": 103.39}, "sites": [["Mn", "4e", 0.029, 0.1311, 0.3203], ["Mn", "4e", 0.266, 0.1175, 0.7463], ["Mn", "4e", 0.3151, 0.6034, 0.4626], ["Mn", "4e", 0.4578, 0.6036, 0.118], ["P", "4e", 0.2063, 0.1732, 0.0741], ["P", "4e", 0.2594, 0.6301, 0.8111], ["O", "4e", 0.0075, 0.1111, 0.0819], ["O", "4e", 0.0404, 0.6694, 0.7419], ["O", "4e", 0.1752, 0.2023, 0.5152], ["O", "4e", 0.2556, 0.5587, 0.2328], ["O", "4e", 0.2688, 0.5089, 0.8868], ["O", "4e", 0.3202, 0.1929, 0.235], ["O", "4e", 0.3359, 0.0984, 0.9926], ["O", "4e", 0.3586, 0.7127, 0.9368], ["O", "4e", 0.3904, 0.6241, 0.6978]], "relaxed_in": "r²SCAN+U (U = 1.7 eV on Mn)", "starting_structure": "a calculated one from the Materials Project"}, "values": {"is_altermagnet": false, "largest_spin_moment_within_a_sphere_μB": 4.21, "best_other_order_less_best_altermagnet_meV_per_magnetic_atom": -2.0}, "ground_state": {"method": "r²SCAN+U", "program": "dft", "energy_above_hull_meV_per_atom": 0, "magnetic_order": "antiferromagnetic"}, "notes_on_the_results": {"notes": ["In the calculated order, spins are opposed in all of the Mn1–Mn3 pairs at 3.13 Å and in all of the Mn2–Mn4 pairs at 3.22 Å. An element's sites are numbered as they come in the structure. The real crystal's pattern can be another.", "It isn't an altermagnet, since an inversion takes one spin's atoms to the other's, which makes the two spins' bands the same at every k-point. Of the orders that were searched, the best altermagnet lies 2 meV per Mn higher. That compares the best order of each sort on the structure and k-points of the search's rougher runs, and so leaves out what each gains by relaxing."]}}